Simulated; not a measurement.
{"formula": "ZrTi4In", "space_group": "Cmmm", "property": "electric field gradients and quadrupole couplings", "method": {"name": "r²SCAN", "program": "dft", "known_error": "In our tests on 74 crystals, none a known magnet or with a U, 83 quadrupole couplings lay typically 10% from the measured ones, but small ones can be far off, and in four salts with nearly degenerate d orbitals Fe's Mössbauer splittings were mostly 1.6 to 3 times too large."}, "notes": ["The gradients are for atoms at rest. Vzz is the tensor's principal value of largest size. A coupling is the size of eQVzz/h, for the isotope's tabulated quadrupole moment Q (Stone, IAEA, INDC(NDS)-0833, 2021). A site's number counts its element's sites in the structure's order.", "Spin–orbit coupling is left out, which can move the gradients at and beside In. In our tests it moved some heavy elements' by next to nothing, and Bi's in Bi₂Se₃ by over half.", "The gradients are those of the magnetic state, whose order, uneven filling of the orbitals or slight distortion can give a site a gradient or an asymmetry that the structure's symmetry forbids. Where it makes a site's atoms differ, the largest is given. An NQR line leaves out the hyperfine field of that order, which would split it.", "The remaining notes are on the crystal's structure and ground state.", "r²SCAN can give a metal moments that are too large, or that the real one lacks, and can choose the wrong order."], "caution": "Some of these results are doubtful; see the notes after them.", "structure": {"cell": {"a": 4.355, "b": 12.298, "c": 4.246}, "sites": [["Zr", "2a", 0, 0, 0], ["Ti", "4i", 0, 0.3221, 0], ["Ti", "4j", 0, 0.1723, 0.5], ["In", "2c", 0.5, 0, 0.5]], "relaxed_in": "r²SCAN", "starting_structure": "a calculated one from the Alexandria database"}, "values": {"sites": {"Zr": {"Vzz_1e21_V_per_m2": -2.75, "asymmetry": 0.27, "isotope": "91Zr", "quadrupole_coupling_size_MHz": 11.7, "highest_NQR_line_MHz": 3.46}, "Ti1": {"Vzz_1e21_V_per_m2": -2.23, "asymmetry": 0.11, "isotope": "49Ti", "quadrupole_coupling_size_MHz": 13.3, "highest_NQR_line_MHz": 2.85}, "Ti2": {"Vzz_1e21_V_per_m2": -1.51, "asymmetry": 0.03, "isotope": "49Ti", "quadrupole_coupling_size_MHz": 9.04, "highest_NQR_line_MHz": 1.94}, "In": {"Vzz_1e21_V_per_m2": 7.74, "asymmetry": 0.05, "Vzz_axis": "along b", "isotope": "115In", "quadrupole_coupling_size_MHz": 144, "highest_NQR_line_MHz": 24.1}}}, "ground_state": {"method": "r²SCAN", "program": "dft", "energy_above_hull_meV_per_atom": 35, "magnetic_order": "antiferromagnetic"}, "notes_on_the_results": {"notes": ["By Löwdin's projections, In's p orbital along the axis of Vzz holds 0.94 electrons, and the two across it 0.97 each on average. These counts move charge from anions to cations, so they compare only between sites with like neighbours, and to about 0.03 electron. In our tests an imbalance of under 0.2 electron followed the gradient poorly.", "At Zr, Ti1 and Ti2, a coarser mesh of k-points may change the gradient by up to a quarter, or by 0.04 × 10²¹ V/m² where it is small."]}, "run_times": {"this_property": ["r²SCAN single point with electric field gradients, 2 runs (6 atoms, spin-polarised): 1.9 min (1,728 k-points) and 4.1 min (3,528 k-points) on 16 vCPUs.", "r²SCAN single point (6 atoms, 768 k-points, spin-polarised): 4.0 min on 4 vCPUs (AMD EPYC).", "Together these used 1.9 vCPU-hours."]}}